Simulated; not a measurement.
{"formula": "CaAu2F12", "space_group": "C2", "property": "relaxed structure and formation energy", "method": {"name": "r²SCAN+rVV10", "program": "our DFT code", "known_error": "On layered crystals in our tests, it missed measured formation enthalpies by 0.08 eV per atom and volumes by 1.9% on average; but in 131 F-rich crystals, r²SCAN+rVV10, mostly without a U, made every volume smaller than the measured one, by 6% on average. Its competing phases and elements may have used any of our builds. Put on one zero, their energies agreed within 0.13 meV per atom in nine of ten, but about one magnetic run in fifty ended in another state."}, "notes": ["A learned potential took the relaxation's first steps, and DFT finished it. No distortion of lower symmetry was looked for, except any that an order of spins or orbitals brings, so the crystal may be unstable against one.", "The values with spin–orbit coupling rest on a further run, with no atom moved. All the others leave it out. In our tests on six compounds, our DFT code and VASP differed by 0.01 eV per atom on average in the coupling's effect on the formation energy.", "The hull is built from a list of measured and predicted phases of these elements, in the same method. Most of those were relaxed by a learned potential and then loosely by DFT, which in a few left the potential's cell as it was.", "In our tests the cohesive energies of 22 transition metals missed by 0.4 eV per atom on average, and a compound carries its elements' errors in proportion.", "A label such as F1 counts that element's sites, in the structure's order.", "The formation energy is relative to fcc Ca, fcc Au and F₂ molecules.", "In our tests on compounds of Rh, Ir, Pd, Pt or Au with oxygen or a halogen, the gap in r²SCAN+rVV10 was typically 30 to 50% narrower than HSE06's, which may itself be too wide."], "structure": {"cell": {"a": 5.104, "b": 8.717, "c": 9.591, "beta": 100.35}, "sites": [["Ca", "2a", 0, 0, 0], ["Au", "4c", 0.0849, 0.6629, 0.2642], ["F", "4c", 0.0921, 0.5033, 0.8614], ["F", "4c", 0.1221, 0.8126, 0.8616], ["F", "4c", 0.146, 0.1734, 0.8567], ["F", "4c", 0.1865, 0.6542, 0.6277], ["F", "4c", 0.2171, 0.0135, 0.6218], ["F", "4c", 0.2414, 0.32, 0.6213]], "relaxed_in": "r²SCAN+rVV10", "before_relaxation": {"source": "a guess, made by putting other elements into another crystal's structure, and relaxing or resizing it with learned potentials", "space_group": "P1", "cell": {"a": 5.2, "b": 5.242, "c": 9.944, "alpha": 93.62, "beta": 97.32, "gamma": 119.59}, "sites": [["Ca", "1a", 0, 0, 0], ["Au", "1a", 0.2333, 0.5832, 0.7484], ["Au", "1a", 0.4293, 0.7421, 0.254], ["F", "1a", 0.0784, 0.7004, 0.1335], ["F", "1a", 0.1764, 0.4799, 0.3619], ["F", "1a", 0.1823, 0.2476, 0.6416], ["F", "1a", 0.2876, 0.9262, 0.8665], ["F", "1a", 0.3883, 0.4054, 0.1364], ["F", "1a", 0.4663, 0.0703, 0.3608], ["F", "1a", 0.4923, 0.8371, 0.6401], ["F", "1a", 0.5782, 0.6136, 0.8694], ["F", "1a", 0.6808, 0.0049, 0.1346], ["F", "1a", 0.7708, 0.7799, 0.3639], ["F", "1a", 0.8975, 0.5571, 0.6387], ["F", "1a", 0.9755, 0.3289, 0.8684]]}}, "values": {"formation_energy_eV_per_atom": -1.694, "energy_above_hull_meV_per_atom": 0, "cohesive_energy_eV_per_atom": 3.06, "band_gap_eV": 2.47, "gap_is_direct": true, "least_direct_gap_eV": 2.47, "density_g_per_cm3": 5.24, "volume_Å3_per_atom": 13.99, "magnetic_order": "none", "formation_energy_with_spin_orbit_eV_per_atom": -1.729, "band_gap_with_spin_orbit_eV": 2.47, "least_direct_gap_with_spin_orbit_eV": 2.47, "dimensions_of_bonding": 2, "is_polar": true, "nearest_neighbours_Å": {"Au–F": 1.88, "Ca–F": 2.26}, "neighbours": {"Ca": "6 F at 2.26 Å [CaF₆ octahedron, angles 88 to 96°]", "Au": "6 F (3 at 1.88 and 3 at 1.95 Å) [AuF₆ octahedron]", "F1, F2 and F3": "1 Au at 1.95 Å and 1 Ca at 2.26 Å", "F4, F5 and F6": "1 Au at 1.88 Å"}, "shortest_distances_of_other_pairs_Å": {"Ca–Au": 3.82}, "lowest_mixture_of_other_formulas": [{"formula": "CaAuF7", "space_group": "P-1", "share_of_atoms": 0.6, "formation_energy_eV_per_atom": -2.142, "structure_is_from": "our own calculations"}, {"formula": "AuF5", "space_group": "P2_1/c", "share_of_atoms": 0.4, "formation_energy_eV_per_atom": -0.967, "structure_is_by_analogy": true}], "energy_above_that_mixture_meV_per_atom": -22}, "measured": ["Measured on CaAu2F12 (P-4m2): volume 14.15 Å³/atom (diffraction)."], "notes_on_the_results": {"notes": ["The crystal's relaxation began in space group P1 with 15 atoms in the primitive cell, and ended within 0.03 Å of the higher symmetry of space group C2.", "Through its 6 F, Ca shares corners with 6 Au. Through its 6 F, Au shares corners with 3 Ca.", "The strongest bonds, judged by their lengths, form layers, and the shortest contact between those is F–F at 2.81 Å.", "The AuF₅ in the mixture lies 11 meV per atom below a measured form, which is in space group Pnma (COD 1510145).", "An estimate puts this formula's other structure higher. It rests on a stored DFT result in our DFT code's r²SCAN, shifted by a fit to the scale of our DFT code's r²SCAN+rVV10. Only the shift depends on a structure that a learned potential relaxed.", "No moments survive from a start with parallel spins.", "The band gap is direct, at the zone-boundary point k = (0, 1, 0). The valence bands are as high at the zone-boundary point k = (0.5, 0.5, 0), to within 0.01 eV. Here k is in the reciprocal axes of the conventional cell."]}, "run_times": {"relaxation_and_ground_state": ["The learned potential PET-MAD, first guess at the structure, which DFT may not use (15 atoms): 12 s on 4 vCPUs (Intel Xeon).", "Our DFT code, r²SCAN+rVV10 single point (15 atoms, 60 k-points, spin-polarised): 16 s on 16 vCPUs (AMD EPYC).", "Our DFT code, r²SCAN+rVV10 single point (15 atoms, 32 k-points): 17 s on 4 vCPUs (AMD EPYC).", "Our DFT code, r²SCAN+rVV10 relaxation, 3 runs (15 atoms): from 11 s (60 k-points, 2 steps) to 28 s (224 k-points, 2 steps) on 16 vCPUs (AMD EPYC), summing to 56 s.", "Our DFT code, r²SCAN+rVV10 single point with band energies, 2 runs (15 atoms, 60 k-points): 8 s (bands at 37 k-points) and 14 s (bands at 133 k-points) on 16 vCPUs (AMD EPYC).", "Our DFT code, r²SCAN+rVV10+SOC single point with band energies (15 atoms, 32 k-points, bands at 12 k-points): 24 s on 16 vCPUs (AMD EPYC).", "Together these used 33 vCPU-minutes."]}}